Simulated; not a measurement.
{"formula": "BaSi2B2O8", "space_group": "Pnma", "property": "relaxed structure and formation energy", "method": {"name": "r²SCAN", "program": "dft", "known_error": "On oxides and halides in our tests, it missed measured formation enthalpies by 0.07 eV per atom and volumes by 1% on average. Its competing phases and elements may have used any of our builds. Put on one zero, their energies agreed within 0.13 meV per atom in nine of ten, but about one magnetic run in fifty ended in another state."}, "notes": ["A learned potential took the relaxation's first steps, and DFT finished it. No distortion of lower symmetry was looked for, except any that an order of spins or orbitals brings, so the crystal may be unstable against one.", "The hull is built from a list of measured and predicted phases of these elements, in the same method. Most of those were relaxed by a learned potential and then loosely by DFT, which in a few left the potential's cell as it was.", "A label such as O1 counts that element's sites, in the structure's order.", "The formation energy is relative to bcc Ba, diamond Si, α-rhombohedral B and O₂ molecules.", "Our list of phases has no other structure of this formula, so none was compared.", "The gap in r²SCAN is typically 20 to 30% too narrow, by our tests."], "values": {"formation_energy_eV_per_atom": -2.998, "energy_above_hull_meV_per_atom": 0, "cohesive_energy_eV_per_atom": 6.57, "band_gap_eV": 6.38, "gap_is_direct": false, "least_direct_gap_eV": 6.4, "density_g_per_cm3": 3.75, "volume_Å3_per_atom": 11.67, "magnetic_order": "none", "dimensions_of_bonding": 3, "is_polar": false, "nearest_neighbours_Å": {"B–O": 1.46, "Si–O": 1.61, "Ba–O": 2.66}, "neighbours": {"Ba": "10 O at 2.66 to 3.18 Å [1 more O at 3.69 Å]", "Si": "4 O (1 at 1.61, 1 at 1.62 and 2 at 1.63 Å) [SiO₄ tetrahedron]", "B": "4 O (2 at 1.46, 1 at 1.47 and 1 at 1.50 Å)", "O1": "2 B at 1.46 Å (133° apart) and 2 Ba at 2.66 and 3.04 Å", "O2": "2 Si at 1.63 Å (135° apart)", "O3 and O5": "1 B at 1.46 to 1.47 Å, 1 Si at 1.61 to 1.62 Å (B–O–Si 132 to 143°) and 1 Ba at 2.80 to 2.81 Å", "O4": "1 B at 1.50 Å, 1 Si at 1.63 Å (B–O–Si 134°) and 2 Ba at 2.77 and 3.18 Å"}, "shortest_distances_of_other_pairs_Å": {"Si–Si": 3.01, "Ba–B": 3.4, "Ba–Si": 3.65}, "lowest_mixture_of_other_formulas": [{"formula": "Ba3Si2B6O16", "space_group": "P-1", "share_of_atoms": 0.692, "formation_energy_eV_per_atom": -2.967, "structure_is_from": "the Materials Project"}, {"formula": "SiO2", "space_group": "P3_221", "share_of_atoms": 0.308, "formation_energy_eV_per_atom": -3.021, "structure_is_from": "the Materials Project"}], "energy_above_that_mixture_meV_per_atom": -14}, "measured": ["Measured at an unlisted temperature: a = 8.141 Å, b = 8.176 Å and c = 9.038 Å (Pautov et al., The Canadian Mineralogist, 2004; COD 9004835). The relaxed volume is 0.9% larger. In the measured cell, the relaxed fractional coordinates put every atom within 0.04 Å of its measured place.", "Measured: volume 11.57 Å³/atom (diffraction)."], "structure": {"cell": {"a": 8.162, "b": 8.205, "c": 9.065}, "sites": [["Ba", "4c", 0.1118, 0.25, 0.0825], ["Si", "8d", 0.0739, 0.0668, 0.6891], ["B", "8d", 0.2278, 0.0868, 0.4106], ["O", "4c", 0.2887, 0.25, 0.3782], ["O", "4c", 0.4973, 0.25, 0.8113], ["O", "8d", 0.0692, 0.0649, 0.3387], ["O", "8d", 0.1475, 0.0305, 0.8524], ["O", "8d", 0.2199, 0.0487, 0.5692]], "relaxed_in": "r²SCAN", "before_relaxation": {"source": "a measured one from the Crystallography Open Database", "space_group": "Pnma", "cell": {"a": 8.141, "b": 8.176, "c": 9.038}, "sites": [["Ba", "4c", 0.1115, 0.25, 0.0836], ["Si", "8d", 0.0723, 0.0665, 0.6899], ["B", "8d", 0.2289, 0.0855, 0.4117], ["O", "4c", 0.2917, 0.25, 0.3807], ["O", "4c", 0.4966, 0.25, 0.8126], ["O", "8d", 0.0707, 0.0653, 0.3369], ["O", "8d", 0.1458, 0.0315, 0.854], ["O", "8d", 0.2181, 0.0462, 0.57]]}}, "notes_on_the_results": {"notes": ["Through its 10 O, Ba shares edges with 2 Ba, 2 Si and 6 B, and corners with 2 Ba and 4 Si. Through its 4 O, Si shares an edge with 1 Ba, and corners with 2 Ba, 1 Si (Si–O–Si 135°) and 3 B. Through its 4 O, B shares edges with 3 Ba, and corners with 3 Si and 1 B (B–O–B 133°).", "The relaxed crystal is itself among the listed phases, one from the Materials Project, and the Materials Project or the COD lists a sample in its space group.", "No moments survive from a start with parallel spins.", "The band gap is indirect, from a point near k = (0, 0, 0.39) to Γ. At their nearest, the two edges' k-points lie 0.27 Å⁻¹ apart. The least direct gap lies at Γ. Here k is in the reciprocal axes of the conventional cell."]}, "run_times": {"relaxation_and_ground_state": ["The learned potential PET-MAD, first guess at the structure, which DFT may not use (52 atoms): 18 s on 4 vCPUs (Intel Xeon).", "r²SCAN single point, 2 runs (52 atoms): 16 s (3×3×3 k-mesh, spin-polarised) and 18 s (72 k-points) on 16 vCPUs (AMD EPYC).", "r²SCAN relaxation (52 atoms, 3×3×3 k-mesh, 5 steps): 14 s on 16 vCPUs (AMD EPYC).", "r²SCAN single point with band energies, 3 runs (52 atoms, 3×3×3 k-mesh): from 11 s (bands at 7 k-points) to 23 s (bands at 43 k-points) on 16 vCPUs (AMD EPYC), summing to 48 s.", "Together these used 27 vCPU-minutes."]}}